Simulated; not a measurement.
{"formula": "C2H5O2N", "space_group": "P3_1", "property": "effective masses", "method": {"name": "r²SCAN+rVV10 without spin–orbit coupling or phonons, as the bare bands' conductivity masses, averaged over each edge's carriers at 300 K", "program": "The DFT code and BoltzTraP2 26.3.1"}, "notes": ["A carrier's mass is the harmonic mean over directions.", "The distance to the next band is the least at one k-point, among the states within 0.1 eV of the edge.", "Coordinates of k are in the reciprocal axes of the conventional cell.", "The remaining notes are on the crystal's structure and ground state.", "In a crystal of molecules, the gap in r²SCAN+rVV10 was typically 35 to 45% narrower than by G₀W₀ in our tests."], "caution": "Some of these results are doubtful; see the notes after them.", "values": {"electron_mass_mₑ": 2.6, "electron_masses_by_direction_mₑ": {"in the ab plane": 2.2, "along c": 4.0}, "electron_density_of_states_mass_mₑ": 2.6, "effective_density_of_conduction_states_at_300_K_per_cm3": 1.1e+20, "conduction_bottom_at": "A", "distance_to_the_next_conduction_band_eV": 0.26, "hole_mass_mₑ": 7.7, "hole_masses_by_direction_mₑ": {"in the ab plane": 44, "along c": 2.9}, "hole_density_of_states_mass_mₑ": 20, "effective_density_of_valence_states_at_300_K_per_cm3": 2.2e+21, "valence_top_at": "near k = (0, 0, 0.24)", "distance_to_the_next_valence_band_eV": 0.0}, "structure": {"cell": {"a": 6.888, "c": 5.458}, "sites": [["C", "3a", -0.0024, 0.3924, 0], ["C", "3a", 0.4264, 0.0284, 0.9434], ["H", "3a", 0.0178, 0.2507, 0.593], ["H", "3a", 0.076, 0.5666, 0.3499], ["H", "3a", 0.0981, 0.8057, 0.0228], ["H", "3a", 0.1552, 0.0742, 0.0123], ["H", "3a", 0.5478, 0.2031, 0.9843], ["O", "3a", 0.0137, 0.232, 0.9111], ["O", "3a", 0.456, 0.4485, 0.2118], ["N", "3a", 0.0295, 0.2445, 0.402]], "relaxed_in": "r²SCAN+rVV10", "starting_structure": "a measured one from the Crystallography Open Database"}, "ground_state": {"method": "r²SCAN+rVV10", "program": "dft", "energy_above_hull_meV_per_atom": 89, "magnetic_order": "none"}, "notes_on_the_results": {"notes": ["HSE06 puts the valence top near k = (0.33, 0, 0.25), so the holes' masses may differ from these."], "on_the_method": {"known_error": "We have no test on crystals of molecules or on bands as narrow as its holes', whose masses depend strongly on the functional, and whose real carriers often hop as small polarons."}}, "run_times": {"this_property": ["r²SCAN+rVV10 single point with band energies, 5 runs (30 atoms, 48 k-points): from 7 s (bands at 50 k-points) to 36 s (bands at 320 k-points) on 16 vCPUs (Intel Xeon), summing to 1.9 min.", "r²SCAN+rVV10 single point with band energies (30 atoms, 48 k-points, bands at 1 k-point): 14 s on 4 vCPUs (Intel Xeon).", "BoltzTraP2, band interpolation and Boltzmann transport (30 atoms, 9 bands, 501 irreducible k-points): 7 s on 4 vCPUs (Intel Xeon).", "Together these used 33 vCPU-minutes."]}}